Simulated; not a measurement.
{"formula": "Cu2Cr3TiSe8", "space_group": "R-3m", "property": "electric field gradients and quadrupole couplings", "method": {"name": "r²SCAN", "program": "dft", "known_error": "In our tests on 74 crystals, none a known magnet or with a U, 83 quadrupole couplings lay typically 10% from the measured ones, but small ones can be far off, and in four salts with nearly degenerate d orbitals Fe's Mössbauer splittings were mostly 1.6 to 3 times too large."}, "notes": ["The gradients are for atoms at rest. Vzz is the tensor's principal value of largest size. A coupling is the size of eQVzz/h, for the isotope's tabulated quadrupole moment Q (Stone, IAEA, INDC(NDS)-0833, 2021). A site's number counts its element's sites in the structure's order.", "The gradients are those of the magnetic state, whose order, uneven filling of the orbitals or slight distortion can give a site a gradient or an asymmetry that the structure's symmetry forbids. Where it makes a site's atoms differ, the largest is given. An NQR line leaves out the hyperfine field of that order, which would split it.", "The remaining notes are on the crystal's structure and ground state.", "Without a U, r²SCAN can turn an insulating sulfide or selenide with moments into a metal, as r²SCAN did GaV₄S₈ in our tests, though most such metals had no gap in HSE06 either.", "r²SCAN can give a metal moments that are too large, or that the real one lacks, and can choose the wrong order."], "caution": "Some of these results are doubtful; see the notes after them.", "values": {"sites": {"Cu": {"Vzz_1e21_V_per_m2": -0.58, "asymmetry": 0.0, "Vzz_axis": "along c (towards a neighbouring Se)", "isotope": "63Cu", "quadrupole_coupling_size_MHz": 3.06, "highest_NQR_line_MHz": 1.53}, "Cr": {"Vzz_1e21_V_per_m2": 1.23, "asymmetry": 0.15, "isotope": "53Cr", "quadrupole_coupling_size_MHz": 4.45, "highest_NQR_line_MHz": 2.24}, "Ti": {"Vzz_1e21_V_per_m2": 1.03, "asymmetry": 0.0, "isotope": "49Ti", "quadrupole_coupling_size_MHz": 6.16, "highest_NQR_line_MHz": 1.32}, "Se1": {"Vzz_1e21_V_per_m2": 3.27, "asymmetry": 0.0}, "Se2": {"Vzz_1e21_V_per_m2": -4.91, "asymmetry": 0.49}}}, "structure": {"cell": {"a": 7.433, "c": 17.768}, "sites": [["Cu", "6c", 0, 0, 0.3753], ["Cr", "9d", 0.5, 0, 0.5], ["Ti", "3a", 0, 0, 0], ["Se", "6c", 0, 0, 0.2422], ["Se", "18h", 0.1591, 0.8409, 0.0862]], "relaxed_in": "r²SCAN", "starting_structure": "a calculated one from the Materials Project"}, "ground_state": {"method": "r²SCAN", "program": "dft", "energy_above_hull_meV_per_atom": 2, "magnetic_order": "ferromagnetic", "kind_of_order_is_decided_in_this_method": false}, "notes_on_the_results": {"notes": ["By Löwdin's projections, Cu's d orbitals hold 9.73 electrons, and dxy + dx²−y² − (dxz + dyz)/2 − dz² is 0.00, with z along the axis of Vzz. These counts move charge from anions to cations, so they compare only between sites with like neighbours, and to about 0.03 electron. A positive imbalance makes Vzz more positive, but uneven p orbitals, which aren't counted, often outweigh it.", "At Cr, Ti, Se1 and Se2, a coarser mesh of k-points may change the gradient by up to a quarter, or by 0.04 × 10²¹ V/m² where it is small.", "The remaining notes are on the crystal's structure and ground state.", "The magnetic order is undecided, since the lowest states are too close to rank with confidence."]}, "run_times": {"this_property": ["r²SCAN single point with electric field gradients, 2 runs (14 atoms, spin-polarised): 39 s (7×7×7 k-mesh) and 75 s (9×9×9 k-mesh) on 16 vCPUs (AMD EPYC).", "r²SCAN single point (14 atoms, 400 k-points, spin-polarised): 59 s on 16 vCPUs (AMD EPYC).", "Together these used 46 vCPU-minutes."]}}